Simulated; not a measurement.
{"series": "Guests making the same hops into vacancies of amorphous Ru₇₂B₂₈, in which only the guest changes", "guest": "Be", "host": "amorphous Ru₇₂B₂₈", "what": "One Be atom on a site of Ru, hopping into a vacancy of that site's element beside it. A real glass needn't diffuse by vacancies, which can close up, above all when it's warm.", "method": "Plane-wave PAW DFT in our DFT code, in neutral cells at the host's own lattice, with a Gaussian smearing of 0.1 eV and no vibrational terms. r²SCAN relaxed the atoms to about 0.025 eV/Å, and ran climbing-image elastic bands to 0.06, at the one k-point (¼, ¼, ¼) and without the program's default test that a top has only one unstable direction. Its energies are single points with a search for lower electronic states, on a shifted 2×2×2 mesh, with a smooth cutoff centred on 510 eV, and are extrapolated to no smearing. PBEsol and RPBE have the same structures, scaled to the host's volume in that functional, with no relaxation or search of their own, so a very low barrier can come out negative. They start from r²SCAN's state, or for a foreign guest from V to Ni afresh, with a moment on it.", "search": "The learned potential PET-MAD-S 1.6 tried 24 random vacancies, each with up to three of its nearest like atoms. 24 stayed open at both ends of a hop with a barrier, and each took its easiest such hop. r²SCAN ran 12 of them for the host's own atom, and these are among those that it confirmed. So they aren't a fair sample of all its sites, and probably favour that atom over a guest. A guest starts from that atom's band. The potential also relaxed three bowed paths for it, and r²SCAN ran the lowest that went another way, if that was about as low. Other neighbours' hops, and the vacancy's way back round the guest, weren't tried.", "definitions": "The substitution energy is that of exchanging a host atom for the guest, with both elements as reservoirs. It and the binding count from any lower state to which the host relaxed once its atom was put back (host_settled_by_eV). A vacancy's formation energy is against its own element too. The binding is positive where the guest makes the vacancy cheaper to form. The barrier is the path's top over its start. The activation over the host's own atom is the guest's barrier, less that atom's on the same hop and less the binding. An element's reference is its crystal, relaxed in each functional: hexagonal close-packed Be; hexagonal close-packed Ru. A rate is (kT/h) exp(−barrier/kT), with that prefactor assumed, for a guest that is already at the start. It ignores the hop back, and so is no rate of diffusion. Neighbours lie within 0.45 Å of the sum of the two covalent radii. Charges and volumes are Bader's, and are null where the program warned of unstable basins at or beside the guest, and for Be, whose charges proved erratic. Moments are Hirshfeld's, and in a host that is otherwise no magnet a small one on the cell alone may be an artefact. atoms_near lists those within 3.6 Å of the guest, by their x, y and z from it in Å. band is at the one k-point, and gives each image's distance of the guest from its start in Å, and its energy in eV. Of the other bands, an unfinished one was usually stopped as too high, so its top is no saddle, and one to no well ends under 0.05 eV below its top. band's_warnings are the program's own codes. estimated_change_at_a_relaxed_volume_eV comes from the pressures and the bulk modulus, and isn't included in any value.", "lab_check": "This missed its check. In 16 cases in Pd–Cu–Si and Fe–Ni–B glasses, changes between guests in the main method's mean activation over the host's own atom were set against those in measured activation energies of diffusion (as tabulated by Faupel et al., Rev. Mod. Phys., 2003). They were off by a mean of 0.92 eV, or 105% of their measured size, and 20 of the 45 over 0.3 eV had the right sign. No barrier, binding, substitution energy or vacancy's energy was checked by itself.", "known_errors": "Sites differ, and one guest's barriers in one host scatter by a median 60% of their mean. A missed path leaves a barrier too high. Twice as many bowed paths from another seed moved 48 barriers by a mean of 0.000 eV (0.0% of their mean size). Going from the one k-point to the mesh moved 1309 barriers of voids and vacancies by a mean of 0.05 eV (5% of their mean size), and a 3×3×3 mesh then moved 16 voids' barriers by a mean of 0.02 eV (1% of their mean size). VASP's r²SCAN, on the same structures, differed from 23 barriers by a mean of 0.005 eV (0.5% of their mean size). The test of a top's order left 13 voids' barriers unchanged, 12 of them in metallic glasses. Three more, in trial cells of nitrides, gave no comparison, as the repeat found a lower start. No larger cell was tried.", "the_host": {"cells": "3 periodic cells with no surface, chosen from four or five for a low energy and no strong Bragg peak, though so small a cell can be partly ordered or demixed. Learned potentials quenched them from the melt (NEP89, under 1 GPa, at about 10, 40 and 600 K/ps). The learned PET-MAD-S 1.6 annealed each briefly and kept whichever of 270 or more local disturbances, swaps of unlike atoms among them, lowered it, and r²SCAN relaxed it to about zero stress. Such a glass can still settle further, and a deposited film can be more porous, less pure or crystalline.", "atoms_in_a_cell": {"B": 30, "Ru": 78}, "in_r²SCAN_without_spin": {"density_g_cm3": 10.73, "one_cell's_rough_bulk_modulus_GPa": 310, "states_at_the_Fermi_level_per_eV_and_atom": 0.76, "mean_Bader_charges_e": {"B": -0.12, "Ru": 0.05}}}, "over_the_hops": {"on_Ru_sites": {"substitution_energy_eV": {"count": 4, "mean": {"r²SCAN": -0.57, "PBEsol": -0.53, "RPBE": -0.58}, "r²SCAN's_range": [-0.86, -0.28], "r²SCAN's_standard_error": 0.12, "methods'_agreement_beyond_0.05_eV": {"on_each_member's_sign": {"agree": 4, "disagree": 0}, "on_each_pair's_order": {"agree": 6, "disagree": 0}}}, "binding_to_the_vacancy_eV": {"count": 4, "mean": {"r²SCAN": -0.18, "PBEsol": -0.18, "RPBE": -0.2}, "r²SCAN's_range": [-0.43, 0.03], "r²SCAN's_standard_error": 0.1, "methods'_agreement_beyond_0.05_eV": {"on_each_member's_sign": {"agree": 3, "disagree": 0, "too_close_to_tell": 1}, "on_each_pair's_order": {"agree": 4, "disagree": 0, "too_close_to_tell": 2}}}, "barrier_eV": {"count": 4, "mean": {"r²SCAN": 0.5, "PBEsol": 0.46, "RPBE": 0.47}, "r²SCAN's_range": [0.07, 0.77], "r²SCAN's_standard_error": 0.15, "methods'_agreement_beyond_0.05_eV": {"on_each_member's_sign": {"agree": 3, "disagree": 1}, "on_each_pair's_order": {"agree": 6, "disagree": 0}}}, "activation_over_the_host's_own_atom_eV": {"count": 4, "mean": {"r²SCAN": -0.11, "PBEsol": -0.12, "RPBE": -0.03}, "r²SCAN's_range": [-0.97, 0.41], "r²SCAN's_standard_error": 0.3, "methods'_agreement_beyond_0.05_eV": {"on_each_member's_sign": {"agree": 2, "disagree": 0, "too_close_to_tell": 2}, "on_each_pair's_order": {"agree": 5, "disagree": 0, "too_close_to_tell": 1}}}}}, "hops": [{"hop": 1, "cell": 1, "between_sites_of": "Ru", "barrier_eV": {"r²SCAN": 0.07, "PBEsol": -0.08, "RPBE": 0.06}, "end_over_start_eV": {"r²SCAN": -0.09, "PBEsol": -0.18, "RPBE": -0.06}, "substitution_energy_eV": {"r²SCAN": -0.52, "PBEsol": -0.46, "RPBE": -0.52}, "binding_to_the_vacancy_eV": {"r²SCAN": -0.43, "PBEsol": -0.5, "RPBE": -0.5}, "activation_over_the_host's_own_atom_eV": {"r²SCAN": -0.02, "PBEsol": 0.01, "RPBE": 0.11}, "barrier_of_the_host's_own_atom_eV": {"r²SCAN": 0.53, "PBEsol": 0.41, "RPBE": 0.45}, "vacancy's_formation_energy_with_no_guest_eV": {"r²SCAN": 1.32, "PBEsol": 1.59, "RPBE": 1.26}, "log10_of_the_hop's_rate_per_s": {"100 °C": {"r²SCAN": 11.9, "PBEsol": 12.9, "RPBE": 12.1, "spread": 1.0}, "400 °C": {"r²SCAN": 12.6, "PBEsol": 13.1, "RPBE": 12.7, "spread": 0.5}}, "in_r²SCAN": {"with_no_vacancy": {"distance_from_the_site_Å": 0.3, "neighbours": {"B": {"count": 2, "shortest_Å": 2.06, "mean_Å": 2.09}, "Ru": {"count": 8, "shortest_Å": 2.42, "mean_Å": 2.54}}, "charge_e": null, "moment_μB": 0.0}, "at_the_start": {"neighbours": {"B": {"count": 2, "shortest_Å": 2.05, "mean_Å": 2.05}, "Ru": {"count": 7, "shortest_Å": 2.46, "mean_Å": 2.59}}, "charge_e": null, "moment_μB": 0.0, "atoms_near": "B 1.59 0.66 1.11; B -0.51 1.65 -1.13; Ru -2.15 0.29 -1.18; Ru 0.14 0.11 2.55; Ru -1.66 -1.31 1.46; Ru 1.59 1.94 -0.59; Ru -1.50 1.77 1.17; Ru -1.11 -2.10 -1.05; Ru 0.44 0.45 -2.70; B -0.11 -3.00 0.52; Ru 2.44 -1.36 1.98; Ru 0.73 2.70 2.04"}, "at_the_top": {"neighbours": {"B": {"count": 1, "shortest_Å": 2.17, "mean_Å": 2.17}, "Ru": {"count": 3, "shortest_Å": 2.38, "mean_Å": 2.44}}, "charge_e": null, "moment_μB": 0.0, "atoms_near": "B 0.58 1.25 1.67; B -0.89 -1.89 0.99; Ru -1.93 -1.24 -0.63; Ru 0.58 2.33 -0.05; Ru -0.50 1.25 -2.17; Ru -0.17 -1.43 -2.54; B -1.51 2.44 -0.71; Ru 1.57 -0.49 2.47; B 0.75 -2.53 1.49; Ru 0.20 -3.09 -0.48; Ru -2.37 -0.33 2.04; Ru 2.85 1.43 0.70; Ru -1.97 2.35 1.38; Ru -3.13 1.07 -0.80; Ru 2.41 1.57 -1.86; Ru 2.73 -2.16 0.71"}, "moving_most_across_the_top": "the guest", "at_the_end": {"neighbours": {"Ru": {"count": 8, "shortest_Å": 2.53, "mean_Å": 2.65}}, "charge_e": null, "moment_μB": 0.0}, "jump_Å": 2.63, "neighbours_left_behind": 8, "other_atoms_that_moved_over_1_Å": [], "band": [[0.0, 0.0], [0.1, 0.0], [0.2, -0.03], [0.4, -0.01], [1.2], [1.9, 0.18], [2.4, 0.04], [2.6, -0.03]], "band's_warnings": ["neb_end_point"], "moved_with_spin": false, "rise_in_the_cell's_pressure_from_start_to_top_GPa": -0.58, "estimated_change_at_a_relaxed_volume_eV": {"barrier": -0.02}}}, {"hop": 2, "cell": 1, "between_sites_of": "Ru", "barrier_eV": {"r²SCAN": 0.55, "PBEsol": 0.52, "RPBE": 0.48}, "end_over_start_eV": {"r²SCAN": 0.18, "PBEsol": 0.24, "RPBE": 0.13}, "substitution_energy_eV": {"r²SCAN": -0.63, "PBEsol": -0.56, "RPBE": -0.64}, "binding_to_the_vacancy_eV": {"r²SCAN": -0.14, "PBEsol": -0.06, "RPBE": -0.16}, "activation_over_the_host's_own_atom_eV": {"r²SCAN": 0.13, "PBEsol": 0.01, "RPBE": 0.18}, "barrier_of_the_host's_own_atom_eV": {"r²SCAN": 0.56, "PBEsol": 0.57, "RPBE": 0.46}, "vacancy's_formation_energy_with_no_guest_eV": {"r²SCAN": 1.85, "PBEsol": 2.08, "RPBE": 1.79}, "log10_of_the_hop's_rate_per_s": {"100 °C": {"r²SCAN": 5.4, "PBEsol": 5.9, "RPBE": 6.3, "spread": 0.9}, "400 °C": {"r²SCAN": 9.0, "PBEsol": 9.3, "RPBE": 9.5, "spread": 0.5}}, "in_r²SCAN": {"with_no_vacancy": {"distance_from_the_site_Å": 0.2, "neighbours": {"B": {"count": 1, "shortest_Å": 2.22, "mean_Å": 2.22}, "Ru": {"count": 8, "shortest_Å": 2.46, "mean_Å": 2.57}}, "charge_e": null, "moment_μB": 0.0}, "at_the_start": {"neighbours": {"B": {"count": 1, "shortest_Å": 2.18, "mean_Å": 2.18}, "Ru": {"count": 7, "shortest_Å": 2.42, "mean_Å": 2.56}}, "charge_e": null, "moment_μB": 0.0, "atoms_near": "B -1.40 -0.33 -1.63; B -0.76 -1.91 -1.11; Ru 2.20 0.80 -0.62; Ru 1.32 0.98 1.85; Ru -1.85 1.47 -0.73; Ru -1.64 0.37 1.84; Ru 0.50 -0.69 -2.51; Ru 0.38 -1.58 2.13; Ru -0.08 2.73 0.40; Ru -2.59 -1.31 -0.14; B 2.85 -0.73 0.86; Ru 0.41 2.15 -2.31; B -0.21 0.26 3.42; B 2.43 -1.24 -2.16"}, "at_the_top": {"neighbours": {"B": {"count": 2, "shortest_Å": 2.13, "mean_Å": 2.15}, "Ru": {"count": 4, "shortest_Å": 2.38, "mean_Å": 2.53}}, "charge_e": null, "moment_μB": 0.0, "atoms_near": "B 1.90 0.45 0.85; B -1.77 -0.75 -1.02; B 1.13 -1.01 1.67; Ru 1.14 2.00 -0.61; Ru -0.84 -0.47 2.22; Ru -0.55 0.42 -2.41; B 1.40 -0.18 -2.24; Ru 0.30 2.09 1.83; Ru 2.31 -1.84 0.17; B 0.60 -2.83 -0.73; B -2.50 0.75 -1.59; Ru -2.17 -2.31 0.44; Ru 0.23 -2.89 1.46; Ru -0.92 -2.42 -2.09; Ru 3.10 0.30 -1.20"}, "moving_most_across_the_top": "the guest", "at_the_end": {"neighbours": {"B": {"count": 3, "shortest_Å": 2.13, "mean_Å": 2.16}, "Ru": {"count": 6, "shortest_Å": 2.52, "mean_Å": 2.63}}, "charge_e": null, "moment_μB": 0.0}, "jump_Å": 2.57, "neighbours_left_behind": 6, "other_atoms_that_moved_over_1_Å": [], "band": [[0.0, 0.0], [0.1, 0.05], [0.6, 0.32], [1.5, 0.58], [2.0, 0.45], [2.4, 0.27], [2.6, 0.2], [2.6, 0.21], [2.5], [2.5, 0.13], [2.6, 0.07]], "moved_with_spin": false, "rise_in_the_cell's_pressure_from_start_to_top_GPa": 0.08, "estimated_change_at_a_relaxed_volume_eV": {"barrier": 0.0}}}, {"hop": 3, "cell": 2, "between_sites_of": "Ru", "barrier_eV": {"r²SCAN": 0.61, "PBEsol": 0.59, "RPBE": 0.56}, "end_over_start_eV": {"r²SCAN": 0.43, "PBEsol": 0.44, "RPBE": 0.39}, "substitution_energy_eV": {"r²SCAN": -0.86, "PBEsol": -0.82, "RPBE": -0.84}, "binding_to_the_vacancy_eV": {"r²SCAN": -0.17, "PBEsol": -0.12, "RPBE": -0.17}, "activation_over_the_host's_own_atom_eV": {"r²SCAN": 0.41, "PBEsol": 0.37, "RPBE": 0.39}, "barrier_of_the_host's_own_atom_eV": {"r²SCAN": 0.37, "PBEsol": 0.34, "RPBE": 0.35}, "vacancy's_formation_energy_with_no_guest_eV": {"r²SCAN": 1.36, "PBEsol": 1.6, "RPBE": 1.32}, "log10_of_the_hop's_rate_per_s": {"100 °C": {"r²SCAN": 4.7, "PBEsol": 4.9, "RPBE": 5.4, "spread": 0.7}, "400 °C": {"r²SCAN": 8.6, "PBEsol": 8.7, "RPBE": 9.0, "spread": 0.4}}, "in_r²SCAN": {"with_no_vacancy": {"distance_from_the_site_Å": 0.1, "neighbours": {"B": {"count": 1, "shortest_Å": 2.16, "mean_Å": 2.16}, "Ru": {"count": 10, "shortest_Å": 2.34, "mean_Å": 2.6}}, "charge_e": null, "moment_μB": 0.0}, "at_the_start": {"neighbours": {"B": {"count": 1, "shortest_Å": 2.12, "mean_Å": 2.12}, "Ru": {"count": 9, "shortest_Å": 2.37, "mean_Å": 2.63}}, "charge_e": null, "moment_μB": 0.0, "atoms_near": "B -1.78 0.57 -1.00; Ru 1.47 -0.70 1.72; Ru -0.44 -2.35 0.93; Ru 1.99 0.23 -1.67; Ru -0.28 1.82 -1.86; Ru -2.47 -0.59 0.69; Ru -1.66 2.01 0.54; Ru 1.53 -2.13 -0.59; Ru 2.08 1.67 0.45; Ru 0.37 1.61 2.27; B -1.84 0.86 2.26; B 0.03 0.04 -3.08; B -2.70 -0.85 -1.40; Ru -0.80 -0.65 3.18"}, "at_the_top": {"neighbours": {"B": {"count": 2, "shortest_Å": 2.11, "mean_Å": 2.16}, "Ru": {"count": 6, "shortest_Å": 2.45, "mean_Å": 2.71}}, "charge_e": null, "moment_μB": 0.0, "atoms_near": "B -1.31 1.63 0.32; B 0.60 1.09 -1.82; B -2.27 0.22 -0.09; Ru 2.05 -1.08 0.77; B -0.29 -0.34 -2.54; Ru 0.03 -1.29 2.27; Ru -1.60 1.32 -1.82; Ru 1.84 -0.68 -1.95; Ru -0.01 -2.80 0.15; Ru 2.52 1.25 -0.36; Ru -2.01 0.44 2.01; Ru 0.23 2.86 -0.54; Ru -2.37 -1.94 0.95; Ru -2.80 -1.15 -1.62; Ru -0.36 -2.42 -2.43; Ru 1.91 0.34 3.03"}, "moving_most_across_the_top": "the guest", "at_the_end": {"neighbours": {"B": {"count": 2, "shortest_Å": 2.09, "mean_Å": 2.1}, "Ru": {"count": 7, "shortest_Å": 2.34, "mean_Å": 2.61}}, "charge_e": null, "moment_μB": 0.0}, "jump_Å": 2.78, "neighbours_left_behind": 9, "other_atoms_that_moved_over_1_Å": [], "band": [[0.0, 0.0], [0.2, 0.05], [0.6], [1.1, 0.44], [1.5, 0.56], [1.8, 0.58], [2.3, 0.49], [2.8, 0.37]], "moved_with_spin": false, "rise_in_the_cell's_pressure_from_start_to_top_GPa": 0.16, "estimated_change_at_a_relaxed_volume_eV": {"barrier": 0.01}}}, {"hop": 4, "cell": 3, "between_sites_of": "Ru", "barrier_eV": {"r²SCAN": 0.77, "PBEsol": 0.82, "RPBE": 0.78}, "end_over_start_eV": {"r²SCAN": 0.43, "PBEsol": 0.21, "RPBE": 0.37}, "substitution_energy_eV": {"r²SCAN": -0.28, "PBEsol": -0.28, "RPBE": -0.31}, "binding_to_the_vacancy_eV": {"r²SCAN": 0.03, "PBEsol": -0.05, "RPBE": 0.01}, "activation_over_the_host's_own_atom_eV": {"r²SCAN": -0.97, "PBEsol": -0.88, "RPBE": -0.79}, "barrier_of_the_host's_own_atom_eV": {"r²SCAN": 1.7, "PBEsol": 1.74, "RPBE": 1.56}, "vacancy's_formation_energy_with_no_guest_eV": {"r²SCAN": 1.11, "PBEsol": 1.45, "RPBE": 1.13}, "log10_of_the_hop's_rate_per_s": {"100 °C": {"r²SCAN": 2.5, "PBEsol": 1.9, "RPBE": 2.3, "spread": 0.6}, "400 °C": {"r²SCAN": 7.4, "PBEsol": 7.0, "RPBE": 7.3, "spread": 0.4}}, "in_r²SCAN": {"with_no_vacancy": {"distance_from_the_site_Å": 0.2, "neighbours": {"B": {"count": 2, "shortest_Å": 2.15, "mean_Å": 2.18}, "Ru": {"count": 8, "shortest_Å": 2.4, "mean_Å": 2.56}}, "charge_e": null, "moment_μB": 0.0}, "at_the_start": {"neighbours": {"B": {"count": 3, "shortest_Å": 2.11, "mean_Å": 2.17}, "Ru": {"count": 8, "shortest_Å": 2.39, "mean_Å": 2.59}}, "charge_e": null, "moment_μB": 0.0, "atoms_near": "B -1.01 0.66 -1.74; B 0.06 -1.03 1.93; B 0.75 0.10 -2.07; B 1.71 1.43 0.72; Ru 1.20 -1.79 -1.04; Ru -1.90 -0.28 1.51; Ru -0.20 1.94 1.47; Ru 2.07 -0.57 1.38; Ru 0.42 2.20 -1.26; Ru -0.81 -2.47 0.44; Ru -2.40 -0.90 -1.16; Ru 2.58 0.68 -1.02; B -1.56 2.49 -1.83"}, "at_the_top": {"neighbours": {"B": {"count": 1, "shortest_Å": 1.87, "mean_Å": 1.87}, "Ru": {"count": 4, "shortest_Å": 2.24, "mean_Å": 2.29}}, "charge_e": null, "moment_μB": 0.0, "atoms_near": "B 0.19 -0.15 -1.86; Ru -0.79 -1.04 1.82; Ru 0.95 1.16 1.69; Ru -1.34 -1.61 -0.99; Ru 1.52 1.42 -1.10; B -0.44 1.81 -1.76; B 1.25 -1.62 1.98; B 1.97 -0.68 -2.07; B 2.85 0.72 0.88; Ru 0.29 -3.16 0.66; Ru -1.60 0.35 -2.85; Ru 0.07 3.32 -0.18; Ru -1.48 1.29 2.75; B -2.88 1.59 0.79; Ru 2.28 -2.44 -0.77; B -0.18 2.86 2.01"}, "moving_most_across_the_top": "the guest", "at_the_end": {"neighbours": {"B": {"count": 2, "shortest_Å": 2.04, "mean_Å": 2.13}, "Ru": {"count": 8, "shortest_Å": 2.49, "mean_Å": 2.63}}, "charge_e": null, "moment_μB": 0.0}, "jump_Å": 2.5, "neighbours_left_behind": 6, "other_atoms_that_moved_over_1_Å": [], "band": [[0.0, 0.0], [0.2, 0.06], [0.5, 0.32], [1.0, 0.67], [1.3, 0.77], [1.7, 0.68], [2.1, 0.52], [2.5, 0.41], [2.5, 0.43], [2.5, 0.48], [2.5, 0.46]], "band's_warnings": ["neb_end_point"], "moved_with_spin": false, "rise_in_the_cell's_pressure_from_start_to_top_GPa": 0.36, "estimated_change_at_a_relaxed_volume_eV": {"barrier": 0.02}}}], "run_times": ["r²SCAN relaxations and elastic bands in our DFT code, for a hop into a vacancy, 4 runs (107 atoms): 33 to 49 s each on one H200.", "searches for lower electronic states, and single points in r²SCAN, PBEsol and RPBE, in our DFT code, 4 runs (107 atoms): 2,518 to 3,201 s each on 16 vCPUs (AMD EPYC, Intel Xeon).", "a search for paths on the learned potential PET-MAD-S 1.6, 4 runs (107 atoms): 473 to 631 s each on 4 vCPUs (AMD EPYC).", "r²SCAN relaxations and elastic bands in our DFT code, for a hop into a vacancy, 4 runs (107 atoms): 40 to 44 s each on one H100.", "searches for lower electronic states, and single points in r²SCAN, PBEsol and RPBE, in our DFT code, 10 runs (107 to 108 atoms): 31 to 128 s each on one H100.", "r²SCAN relaxations in our DFT code, of a guest on the host's site, 4 runs (108 atoms): 139 to 210 s each on 8 vCPUs (AMD EPYC 9755).", "r²SCAN relaxation of an element's crystal in our DFT code, 2 runs (2 atoms): 7 to 12 s each on 8 vCPUs (AMD EPYC).", "PBEsol relaxation of an element's crystal in our DFT code, 2 runs (2 atoms): 6 to 9 s each on 8 vCPUs (AMD EPYC).", "RPBE relaxation of an element's crystal in our DFT code, 2 runs (2 atoms): 6 to 8 s each on 8 vCPUs (AMD EPYC).", "searches for lower electronic states, and single points in r²SCAN, PBEsol and RPBE, in our DFT code, 2 runs (108 atoms): 33 to 41 s each on one H200."]}